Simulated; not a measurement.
{"formula": "ZnSb", "space_group": "Pbca", "property": "Seebeck coefficient against doping and temperature", "of": {"carriers": "electrons"}, "method": {"name": "Boltzmann equation at a constant relaxation time, on HSE06's bands with spin–orbit coupling, as our own script fitted them to its levels and r²SCAN's", "program": "The DFT code and BoltzTraP2 26.3.1", "known_error": "In our tests on 16 doped crystals with gaps under 1 eV in r²SCAN, it missed 66 measured coefficients by 20 μV/K in the median, and nine in ten by under 70."}, "notes": ["BoltzTraP2 interpolated the bands from 564 k-points that symmetry leaves distinct, and misses further points near the edges by about 4 meV.", "Each mass is that of one parabolic band with as many electrons and the same conductivity or Seebeck coefficient. Those are of the electrons alone, and count the undoped crystal's own among them.", "The values without an axis are for grains of all orientations side by side.", "While one sign of carrier conducts, the coefficient depends on how the relaxation time changes with energy, and not on its length. The second set of values has scattering in proportion to the density of states, which in doped crystals missed measurements by more, nearly always falling short, and sometimes had the wrong sign.", "Doping only moves the Fermi level in the static crystal's bands, which is crude at 10²¹ per cm³. Phonon drag and polarons are left out, and whether the crystal can be so doped or so heated isn't calculated."], "caution": "Some of these results are doubtful; see the notes after them.", "structure": {"cell": {"a": 6.218, "b": 7.732, "c": 8.136}, "sites": [["Zn", "8c", 0.0366, 0.1041, 0.1267], ["Sb", "8c", 0.1416, 0.5832, 0.8913]], "relaxed_in": "r²SCAN", "starting_structure": "a measured one from the Crystallography Open Database"}, "values": {"net_doping_per_cm3": [1e+18, 1e+19, 1e+20, 1e+21], "seebeck_coefficient_microvolt_per_K": {"300 K": [-444, -249, -89, -47], "600 K": [-529, -349, -174, -88], "900 K": [-212, -405, -246, -119]}, "seebeck_coefficient_with_scattering_by_density_of_states_microvolt_per_K": {"300 K": [-390, -198, -38, -5], "600 K": [-435, -275, -93, -7], "900 K": [64, -276, -144, -23]}, "seebeck_coefficient_by_axis_microvolt_per_K": {"a": {"300 K": [-443, -249, -89, -53], "600 K": [-529, -350, -175, -101], "900 K": [-214, -411, -254, -137]}, "b": {"300 K": [-447, -253, -96, -43], "600 K": [-546, -359, -184, -78], "900 K": [-362, -421, -248, -105]}, "c": {"300 K": [-441, -246, -81, -45], "600 K": [-511, -339, -163, -85], "900 K": [-89, -380, -235, -118]}}, "conductivity_over_relaxation_time_1e18_per_ohm_m_s": {"300 K": [0.17, 1.7, 15, 88], "600 K": [0.15, 1.4, 13, 84], "900 K": [0.38, 1.2, 11, 78]}, "conductivity_over_relaxation_time_by_axis_1e18_per_ohm_m_s": {"a": {"300 K": [0.16, 1.6, 14, 79], "600 K": [0.14, 1.3, 12, 80], "900 K": [0.35, 1.1, 10, 78]}, "b": {"300 K": [0.18, 1.8, 16, 110], "600 K": [0.16, 1.5, 14, 100], "900 K": [0.35, 1.3, 12, 89]}, "c": {"300 K": [0.18, 1.8, 15, 75], "600 K": [0.15, 1.4, 12, 72], "900 K": [0.43, 1.2, 10, 68]}}, "undoped_seebeck_coefficient_microvolt_per_K": {"300 K": -190, "600 K": -114, "900 K": -82}, "undoped_seebeck_coefficient_with_scattering_by_density_of_states_microvolt_per_K": {"300 K": 280, "600 K": 184, "900 K": 162}, "undoped_seebeck_coefficient_by_axis_microvolt_per_K": {"a": {"300 K": -189, "600 K": -112, "900 K": -83}, "b": {"300 K": -596, "600 K": -360, "900 K": -268}, "c": {"300 K": 48, "600 K": 41, "900 K": 44}}, "undoped_conductivity_over_relaxation_time_1e18_per_ohm_m_s": {"300 K": 4.8e-05, "600 K": 0.032, "900 K": 0.35}, "undoped_conductivity_over_relaxation_time_by_axis_1e18_per_ohm_m_s": {"a": {"300 K": 4.5e-05, "600 K": 0.029, "900 K": 0.33}, "b": {"300 K": 3.7e-05, "600 K": 0.026, "900 K": 0.29}, "c": {"300 K": 6.3e-05, "600 K": 0.04, "900 K": 0.44}}, "undoped_carriers_of_each_sign_per_cm3": {"300 K": 160000000000000.0, "600 K": 1.2e+17, "900 K": 1.6e+18}, "fermi_level_above_the_conduction_band_bottom_eV": {"300 K": [-0.07, 0.0, 0.1, 0.32], "600 K": [-0.2, -0.08, 0.07, 0.3], "900 K": [-0.3, -0.18, 0.01, 0.27]}, "conductivity_mass_in_electron_masses": {"300 K": [0.16, 0.16, 0.19, 0.32], "600 K": [0.19, 0.2, 0.22, 0.33], "900 K": [0.24, 0.24, 0.26, 0.36]}, "seebeck_mass_in_electron_masses": {"300 K": [0.68, 0.68, 0.68, 1.6], "600 K": [0.75, 0.76, 0.83, 1.5], "900 K": [0.94, 0.94, 1.0, 1.5]}, "highest_power_factor_over_relaxation_time_1e10_W_per_m_K2_s": {"300 K": 19, "600 K": 65, "900 K": 110}, "doping_at_that_power_factor_per_cm3": {"300 K": 1e+21, "600 K": 1e+21, "900 K": 1e+21}, "seebeck_coefficient_at_that_power_factor_microvolt_per_K": {"300 K": -47, "600 K": -88, "900 K": -119}, "with_a_coefficient_of_at_least_100_microvolt_per_K": {"highest_power_factor_over_relaxation_time_1e10_W_per_m_K2_s": {"300 K": 14, "600 K": 58}, "doping_at_that_power_factor_per_cm3": {"300 K": 4e+19, "600 K": 6e+20}, "seebeck_coefficient_at_that_power_factor_microvolt_per_K": {"300 K": -146, "600 K": -100}}, "gap_of_these_bands_eV": 0.57}, "ground_state": {"method": "r²SCAN", "program": "dft", "energy_above_hull_meV_per_atom": 1, "magnetic_order": "none"}, "notes_on_the_results": {"notes": ["The bands are r²SCAN's, corrected by a fit to HSE06's own levels at 48 k-points. Near the edges the fit misses a point that is left out of it by about 10 meV, on average.", "The bands have a gap of 0.57 eV, against a gap of 0.34 eV in r²SCAN with spin–orbit coupling. HSE06 was made self-consistent on a thin k-mesh, which can widen a narrow gap by about 0.05 eV.", "Within 0.3 eV of their bottom, the conduction bands have minima at a point near k = (0.27, 0.25, 0.12) (8 valleys), at a point near k = (0, 0, 0.38) (2 valleys, 0.03 eV higher), at a point near k = (0, 0.44, 0) (2 valleys, 0.18 eV higher), at a point near k = (0.28, 0.27, 0) (4 valleys, 0.22 eV higher) and further off at other points. Here k is in the reciprocal axes of the conventional cell. Near the conduction band's bottom the fit misses one of HSE06's own levels by 29 meV, so a valley there may be only the fit's, and the electrons' masses and coefficients may be well off. Valleys with a barrier of under 15 meV between them count as one.", "The undoped crystal's own electrons and holes change the coefficient by 10 μV/K or more up to 10¹⁸ per cm³ at 600 K and up to 10¹⁹ at 900 K, and the second set's often at heavier doping and lower temperature too. Those values hang on the gap, and on giving electrons and holes the same relaxation time.", "The undoped values hang on the gap, and the coefficient above all on the assumption that electrons and holes have the same relaxation time. At 300, 600 and 900 K the two sets disagree even in its sign, so the bands alone don't settle it. At 300 K they hold only for a perfect crystal, since a real one's defects can outnumber so few carriers. At 300 K the coefficient can be tens of μV/K off, since the sums count no state over 18 kT from the Fermi level.", "The highest power factor is sought among the dopings of 10¹⁷ to 10²¹ per cm³ that give the coefficient the carriers' own sign, and leave the Fermi level within 0.5 eV of the gap. At 300, 600 and 900 K it is still rising at one of those limits. At 300 and 600 K its coefficient is under 100 μV/K in size, so the carriers' own conduction of heat would leave a poor thermoelectric.", "The remaining notes are on the crystal's structure and ground state.", "In r²SCAN, a gap as narrow as this crystal's is often half the real one, or less."]}, "run_times": {"this_property": ["r²SCAN+SOC single point with band energies, 14 runs (16 atoms, 48 k-points): from 16 s (bands at 6 k-points) to 55 s (bands at 64 k-points) on 16 vCPUs (AMD EPYC), summing to 9.5 min.", "Gaussian-process model of a hybrid's correction to the bands, 4 runs: 2 to 3 s each on 4 vCPUs (AMD EPYC), summing to 9 s.", "HSE06+SOC single point with band energies, 7 runs (16 atoms, 12 k-points, bands at 6 k-points, light settings): 79 to 99 s each on 32 vCPUs (AMD EPYC), summing to 10 min.", "BoltzTraP2, band interpolation and Boltzmann transport (16 atoms, 9 bands, 564 irreducible k-points): 12 s on 4 vCPUs (AMD EPYC).", "BoltzTraP2, band interpolation and search for valleys (16 atoms, 9 bands, 564 irreducible k-points): 11 s on 4 vCPUs (AMD EPYC).", "Together these used 8.0 vCPU-hours."]}}